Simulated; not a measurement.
{"formula": "TaNbC", "space_group": "C2/m", "property": "surface energy and work function", "of": {"face": "(1 0 0)", "termination": "TaNb, with 2 C at 1.25 Å beneath it as cut"}, "method": {"name": "r²SCAN on a slab", "program": "dft", "known_error": "In our r²SCAN tests, work functions were 0.2 eV too low on average and up to 0.7 (37 faces of 16 crystals), and five elements' mean surface energies within 21% of measurement; compounds' are untested."}, "notes": ["The surface stress is rough: in our test on one face of a metal, it went from 0.8 to 1.9 N/m with the mesh and the thickness.", "The cut breaks 23.7 Ta–Nb (3.05 Å), 5.9 Nb–Nb (3.05 Å) and 5.9 Ta–Ta (3.05 Å) bonds per nm², for the two new faces together.", "The slab is bare and stoichiometric. A learned potential (PET-OMat) chose its cut and starting positions, from which r²SCAN relaxed it. A reconstruction may have been missed, and no other thickness was tried.", "The values leave out spin–orbit coupling."], "structure": {"cell": {"a": 11.3, "b": 3.121, "c": 5.409, "beta": 118.59}, "sites": [["Ta", "4i", 0.1239, 0, 0.4574], ["Nb", "4i", 0.3758, 0, 0.0427], ["C", "4i", 0.2507, 0, 0.2532]], "relaxed_in": "r²SCAN", "starting_structure": "a calculated one from the Alexandria database", "slab": {"atoms": 18, "thickness_A": 14.9, "surface_cell": {"a": 3.12, "b": 5.41, "gamma": 90.0}}}, "values": {"surface_energy_J_per_m2": 2.88, "work_function_eV": 4.78, "tensile_surface_stress_averaged_over_directions_N_per_m": 2.5, "outer_atoms_move_out_from_slab_middle_A": {"Nb": -0.02, "Ta": -0.04}}, "ground_state": {"method": "r²SCAN", "program": "dft", "energy_above_hull_meV_per_atom": 4, "magnetic_order": "none"}, "run_times": {"this_property": ["The learned potential PET-OMat, first guess at the structure, which DFT may not use (6 atoms): 7 s on 4 vCPUs (Intel Xeon).", "The learned potential PET-OMat, screening and relaxations of candidate slabs, 3 runs (at most 112 atoms): from 28 s (1 face) to 2.8 min (15 faces) on 16 vCPUs (AMD EPYC), summing to 3.9 min.", "r²SCAN relaxation in a fixed cell, 3 runs (18 atoms, 84 k-points, cell with vacuum): from 14 s (4 steps) to 37 s (6 steps) on 16 vCPUs (AMD EPYC), summing to 70 s.", "r²SCAN single point, 6 runs: from 18 s (6 atoms, 2,520 k-points) to 39 s (18 atoms, 180 k-points, cell with vacuum) on 16 vCPUs (AMD EPYC), summing to 2.4 min.", "Together these used 2.0 vCPU-hours.", "These runs were for 3 cuts of its faces together."]}}